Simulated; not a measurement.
{"formula": "Zn3BeS4", "space_group": "R3m", "property": "elastic stiffness", "method": {"name": "r²SCAN, from the stresses under strains of about 1% with the atoms relaxed, at 0 K", "program": "dft", "known_error": "In our tests of r²SCAN on semiconductors and insulators without moments, the bulk modulus was typically 6% from the measured one (167 crystals), and the shear modulus 4%, mostly too high (57)."}, "notes": ["The constants are the independent ones, in Voigt's notation, with x along a and y in the plane of a and b.", "The first three moduli are a polycrystal's, as Hill's means of Reuss's and Voigt's bounds, and they give the sound speeds and the Debye temperature. The hydrostatic bulk modulus is a single crystal's, in the limit of zero pressure. The minimum conductivity is Cahill's estimate of what vibrations alone would carry in the same solid fully disordered, at high temperature, and isn't the crystal's.", "An elastically stable crystal can still have unstable vibrations.", "The remaining notes are on the crystal's structure and ground state.", "The gap in r²SCAN is typically 20 to 30% too narrow, by our tests."], "structure": {"cell": {"a": 3.722, "c": 36.596}, "sites": [["Zn", "3a", 0, 0, 0], ["Zn", "3a", 0, 0, 0.247], ["Zn", "3a", 0, 0, 0.494], ["Be", "3a", 0, 0, 0.7466], ["S", "3a", 0, 0, 0.1837], ["S", "3a", 0, 0, 0.4303], ["S", "3a", 0, 0, 0.6895], ["S", "3a", 0, 0, 0.9367]], "relaxed_in": "r²SCAN", "starting_structure": "a calculated one from the Materials Project"}, "values": {"bulk_modulus_GPa": 82.1, "shear_modulus_GPa": 39.6, "young_modulus_GPa": 102, "poisson_ratio": 0.29, "elastically_stable": true, "elastic_constants_GPa": {"C11": 139, "C12": 54.9, "C13": 46.6, "C33": 165, "C44": 35.1, "C14": 12.8}, "density_g_per_cm3": 3.78, "hydrostatic_bulk_modulus_GPa": 82.0, "bulk_modulus_bounds_GPa": [82.0, 82.2], "shear_modulus_bounds_GPa": [37.0, 42.2], "universal_anisotropy_index": 0.69, "bulk_over_shear_modulus": 2.07, "young_moduli_along_x_y_z_GPa": [104, 104, 142], "linear_compressibilities_along_x_y_z_per_TPa": [4.27, 4.27, 3.66], "longitudinal_sound_speed_km_per_s": 5.97, "transverse_sound_speed_km_per_s": 3.24, "mean_sound_speed_km_per_s": 3.61, "debye_temperature_K": 408, "minimum_lattice_thermal_conductivity_W_per_m_K": 1.0}, "ground_state": {"method": "r²SCAN", "program": "dft", "energy_above_hull_meV_per_atom": 37, "magnetic_order": "none"}, "run_times": {"this_property": ["r²SCAN relaxation in a fixed cell for the elastic constants, 4 runs (8 atoms, 128 k-points, 4 steps): 9 to 16 s each on 16 vCPUs, summing to 48 s.", "r²SCAN relaxation in a fixed cell for the elastic constants (8 atoms, 128 k-points, 1 step): 8 s on 4 vCPUs (Intel Xeon 6975P-C).", "Together these used 13 vCPU-minutes."]}}